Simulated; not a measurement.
{"formula": "GaICl", "space_group": "C2/m", "property": "electric field gradients and quadrupole couplings", "method": {"name": "r²SCAN+rVV10", "program": "dft", "known_error": "In our tests on 74 crystals, 83 quadrupole couplings of various elements lay typically 10% from the measured ones, and within 25% four times in five, though small ones can be far off."}, "notes": ["The gradients are for atoms at rest. Vzz is the tensor's principal value of largest size. A coupling is the size of eQVzz/h, for the isotope's tabulated quadrupole moment Q (Stone, IAEA, INDC(NDS)-0833, 2021).", "Spin–orbit coupling is left out, which can move the gradients at and beside I. In our tests it moved some heavy elements' by next to nothing, and Bi's in Bi₂Se₃ by over half.", "The remaining notes are on the crystal's structure and ground state.", "The gap of a halide in r²SCAN+rVV10 is typically 25 to 35% too narrow, by our tests."], "structure": {"cell": {"a": 16.364, "b": 3.984, "c": 6.5, "beta": 106.46}, "sites": [["Ga", "4i", 0.0757, 0, 0.0264], ["I", "4i", 0.3779, 0, 0.1934], ["Cl", "4i", 0.1626, 0, 0.3447]], "relaxed_in": "r²SCAN+rVV10", "starting_structure": "a calculated one from the Alexandria database"}, "values": {"sites": {"Ga": {"Vzz_1e21_V_per_m2": -12.2, "asymmetry": 0.51, "isotope": "69Ga", "quadrupole_coupling_size_MHz": 50.3, "highest_NQR_line_MHz": 26.2}, "I": {"Vzz_1e21_V_per_m2": -48.4, "asymmetry": 0.38, "isotope": "127I", "quadrupole_coupling_size_MHz": 805, "highest_NQR_line_MHz": 235}, "Cl": {"Vzz_1e21_V_per_m2": 17.9, "asymmetry": 0.0, "Vzz_axis": "towards a neighbouring Ga", "isotope": "35Cl", "quadrupole_coupling_size_MHz": 35.4, "highest_NQR_line_MHz": 17.7}}}, "ground_state": {"method": "r²SCAN+rVV10", "program": "dft", "energy_above_hull_meV_per_atom": 15, "magnetic_order": "none"}, "notes_on_the_results": {"notes": ["By Löwdin's projections, Cl's p orbital along the axis of Vzz holds 1.60 electrons, and the two across it 1.90 each on average. These counts move charge from anions to cations, so they compare only between sites with like neighbours, and to about 0.03 electron. In our tests such counts followed large changes of a gradient, but not always those of about 10%."]}, "run_times": {"this_property": ["r²SCAN+rVV10 single point with electric field gradients (6 atoms, 200 k-points): 13 s on 4 vCPUs (AMD EPYC).", "r²SCAN+rVV10 single point (6 atoms, 200 k-points): 18 s on 4 vCPUs (AMD EPYC).", "Together these used 2.1 vCPU-minutes."]}}